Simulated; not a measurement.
{"series": "surface segregation, as the crystal changes (dopant: Al; its sublattice: cation sites; face: (111)A-2×2; cover: none)", "what_changes": "the crystal", "about": "These values are gathered from the members' own records, and the series may have further members that aren't given here. A pair of members is compared in the methods that have both. The methods disagree on it if two put it in opposite orders, each by more than any stated margin, and it's otherwise too close to tell if one is within that margin. Signs are counted likewise. A percentage is null where the mean size is within the margin. Agreement between methods doesn't show that they're right.", "quantities": [{"quantity": "the segregation energy from a deep layer to the lowest site in the outermost layer of the atoms that it replaces, with any cover left in place, in eV", "methods_and_checks": ["Plane-wave PAW DFT on slabs in the DFT code, with no zero-point terms. The structures were relaxed with r²SCAN+rVV10, and any other method is a single point on those. This sort of step missed our check against measurements. Against 6 measured segregation enthalpies on Si(001) and Ge(001), r²SCAN+rVV10 was off by 0.29 eV on average (53% of their mean size), and too low in 4. On the same structures the error was 0.30 eV (53%) in HSE06-D3(BJ), 0.26 eV (47%) in rev-vdW-DF2, 0.28 eV (51%) in RPBE. Of 9 differences over 0.3 eV between those cases, r²SCAN+rVV10 had the right sign in 8, and was off by 0.39 eV (72%) on average. The references are all one laboratory's, from growth that may not have reached equilibrium, and no compound was checked. RPBE has no dispersion term, so can put a state that dispersion binds, as it does a large adsorbed molecule, far too high. The methods' agreement is therefore also counted without it. "], "members": [{"member": "GaAs", "r²SCAN+rVV10": 0.25, "HSE06-D3(BJ)": 0.25, "rev-vdW-DF2": 0.28, "RPBE": 0.3, "ωB97M-V": 0.25}, {"member": "InP", "r²SCAN+rVV10": 0.34, "HSE06-D3(BJ)": 0.34, "rev-vdW-DF2": 0.39, "RPBE": 0.35, "ωB97M-V": 0.31}], "agreement": {"margin": 0.03, "all methods but RPBE": {"on_each_member's_sign": {"agree": 2, "disagree": 0}, "on_each_pair's_order": {"agree": 1, "disagree": 0}}, "all methods": {"on_each_member's_sign": {"agree": 2, "disagree": 0}, "on_each_pair's_order": {"agree": 1, "disagree": 0}}, "HSE06-D3(BJ) against r²SCAN+rVV10": {"on_each_member's_sign": {"agree": 2, "disagree": 0}, "on_each_pair's_order": {"agree": 1, "disagree": 0}, "mean_difference": 0.0, "mean_absolute_difference_as_percent_of_the_mean_size": 0.0, "mean_absolute_difference_in_changes_between_members_as_percent_of_their_mean_size": 0.0}, "rev-vdW-DF2 against r²SCAN+rVV10": {"on_each_member's_sign": {"agree": 2, "disagree": 0}, "on_each_pair's_order": {"agree": 1, "disagree": 0}, "mean_difference": 0.04, "mean_absolute_difference_as_percent_of_the_mean_size": 13.6, "mean_absolute_difference_in_changes_between_members_as_percent_of_their_mean_size": 22.2}, "ωB97M-V against r²SCAN+rVV10": {"on_each_member's_sign": {"agree": 2, "disagree": 0}, "on_each_pair's_order": {"agree": 1, "disagree": 0}, "mean_difference": -0.015, "mean_absolute_difference_as_percent_of_the_mean_size": 5.1, "mean_absolute_difference_in_changes_between_members_as_percent_of_their_mean_size": 33.3}, "RPBE against r²SCAN+rVV10": {"on_each_member's_sign": {"agree": 2, "disagree": 0}, "on_each_pair's_order": {"agree": 1, "disagree": 0}, "mean_difference": 0.03, "mean_absolute_difference_as_percent_of_the_mean_size": 10.2, "mean_absolute_difference_in_changes_between_members_as_percent_of_their_mean_size": 44.4}}}, {"quantity": "the segregation energy from a deep layer to the lowest site in the second outermost layer of the atoms that it replaces, with any cover left in place, in eV", "methods_and_checks": ["Plane-wave PAW DFT on slabs in the DFT code, with no zero-point terms. The structures were relaxed with r²SCAN+rVV10, and any other method is a single point on those. This sort of step missed our check against measurements. Against 6 measured segregation enthalpies on Si(001) and Ge(001), r²SCAN+rVV10 was off by 0.29 eV on average (53% of their mean size), and too low in 4. On the same structures the error was 0.30 eV (53%) in HSE06-D3(BJ), 0.26 eV (47%) in rev-vdW-DF2, 0.28 eV (51%) in RPBE. Of 9 differences over 0.3 eV between those cases, r²SCAN+rVV10 had the right sign in 8, and was off by 0.39 eV (72%) on average. The references are all one laboratory's, from growth that may not have reached equilibrium, and no compound was checked. RPBE has no dispersion term, so can put a state that dispersion binds, as it does a large adsorbed molecule, far too high. The methods' agreement is therefore also counted without it. "], "members": [{"member": "GaAs", "r²SCAN+rVV10": -0.01, "HSE06-D3(BJ)": -0.02, "rev-vdW-DF2": 0.0, "RPBE": -0.01, "ωB97M-V": -0.02}, {"member": "InP", "r²SCAN+rVV10": -0.02, "HSE06-D3(BJ)": -0.04, "rev-vdW-DF2": -0.01, "RPBE": -0.03, "ωB97M-V": -0.03}], "agreement": {"margin": 0.03, "all methods but RPBE": {"on_each_member's_sign": {"agree": 0, "disagree": 0, "too_close_to_tell": 2}, "on_each_pair's_order": {"agree": 0, "disagree": 0, "too_close_to_tell": 1}}, "all methods": {"on_each_member's_sign": {"agree": 0, "disagree": 0, "too_close_to_tell": 2}, "on_each_pair's_order": {"agree": 0, "disagree": 0, "too_close_to_tell": 1}}, "HSE06-D3(BJ) against r²SCAN+rVV10": {"on_each_member's_sign": {"agree": 0, "disagree": 0, "too_close_to_tell": 2}, "on_each_pair's_order": {"agree": 0, "disagree": 0, "too_close_to_tell": 1}, "mean_difference": -0.015, "mean_absolute_difference_as_percent_of_the_mean_size": null, "mean_absolute_difference_in_changes_between_members_as_percent_of_their_mean_size": null}, "rev-vdW-DF2 against r²SCAN+rVV10": {"on_each_member's_sign": {"agree": 0, "disagree": 0, "too_close_to_tell": 2}, "on_each_pair's_order": {"agree": 0, "disagree": 0, "too_close_to_tell": 1}, "mean_difference": 0.01, "mean_absolute_difference_as_percent_of_the_mean_size": null, "mean_absolute_difference_in_changes_between_members_as_percent_of_their_mean_size": null}, "ωB97M-V against r²SCAN+rVV10": {"on_each_member's_sign": {"agree": 0, "disagree": 0, "too_close_to_tell": 2}, "on_each_pair's_order": {"agree": 0, "disagree": 0, "too_close_to_tell": 1}, "mean_difference": -0.01, "mean_absolute_difference_as_percent_of_the_mean_size": null, "mean_absolute_difference_in_changes_between_members_as_percent_of_their_mean_size": null}, "RPBE against r²SCAN+rVV10": {"on_each_member's_sign": {"agree": 0, "disagree": 0, "too_close_to_tell": 2}, "on_each_pair's_order": {"agree": 0, "disagree": 0, "too_close_to_tell": 1}, "mean_difference": -0.005, "mean_absolute_difference_as_percent_of_the_mean_size": null, "mean_absolute_difference_in_changes_between_members_as_percent_of_their_mean_size": null}}}]}